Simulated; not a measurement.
{"formula": "Pt5InSb", "space_group": "P4/mmm", "property": "relaxed structure and formation energy", "method": {"name": "r²SCAN", "program": "our DFT code", "known_error": "On alloys and other crystals with few anions or none in our tests, it missed measured formation enthalpies by 0.05 eV per atom and volumes by 1.5% on average. Its competing phases and elements may have used one too. Put on one zero, their energies agreed within 0.13 meV per atom in nine of ten, but about one magnetic run in fifty ended in another state."}, "notes": ["A learned potential took the relaxation's first steps, and DFT finished it. No distortion of lower symmetry was looked for, except any that an order of spins or orbitals brings, so the crystal may be unstable against one.", "The values with spin–orbit coupling rest on a further run, with no atom moved. All the others leave it out. In our tests on six compounds, our DFT code and VASP differed by 0.01 eV per atom on average in the coupling's effect on the formation energy.", "The hull is built from a list of measured and predicted phases of these elements, in the same method. Most of those were relaxed by a learned potential and then loosely by DFT, which in a few left the potential's cell as it was.", "In our tests the cohesive energies of 22 transition metals missed by 0.4 eV per atom on average, and a compound carries its elements' errors in proportion.", "The states at the Fermi level are averaged over about 0.1 eV.", "A label such as Pt1 counts that element's sites, in the structure's order.", "The formation energy is relative to fcc Pt, tetragonal In and rhombohedral Sb.", "Our list of phases has no other structure of this formula, so none was compared."], "values": {"formation_energy_eV_per_atom": -0.416, "energy_above_hull_meV_per_atom": 0, "cohesive_energy_eV_per_atom": 5.18, "band_gap_eV": 0.0, "states_at_fermi_level_per_eV_per_atom": 0.18, "unenhanced_sommerfeld_coefficient_mJ_per_K2_per_mol_of_atoms": 0.42, "density_g_per_cm3": 16.43, "volume_Å3_per_atom": 17.5, "magnetic_order": "none", "formation_energy_with_spin_orbit_eV_per_atom": -0.367, "band_gap_with_spin_orbit_eV": 0.0, "states_at_fermi_level_with_spin_orbit_per_eV_per_atom": 0.2, "dimensions_of_bonding": 3, "is_polar": false, "nearest_neighbours_Å": {"Pt–Sb": 2.68, "Pt–In": 2.84, "Pt–Pt": 2.84}, "neighbours": {"Pt1": "8 Pt at 2.84 Å and 4 In at 2.85 Å [cuboctahedron]", "Pt2": "2 Sb at 2.68 Å, 6 Pt (2 at 2.84 and 4 at 2.85 Å) and 2 In at 2.84 Å", "In": "12 Pt (8 at 2.84 and 4 at 2.85 Å) [cuboctahedron]", "Sb": "8 Pt at 2.68 Å [distorted cube]"}, "lowest_mixture_of_other_formulas": [{"formula": "Pt8In2Sb", "space_group": "P4/mmm", "share_of_atoms": 0.786, "formation_energy_eV_per_atom": -0.424, "structure_is_by_analogy": true}, {"formula": "Pt5Sb2", "space_group": "Cmcm", "share_of_atoms": 0.125, "formation_energy_eV_per_atom": -0.302, "structure_is_by_analogy": true}, {"formula": "Pt3Sb2", "space_group": "R32", "share_of_atoms": 0.089, "formation_energy_eV_per_atom": -0.387, "structure_is_from": "our own calculations"}], "energy_above_that_mixture_meV_per_atom": -11}, "structure": {"cell": {"a": 4.032, "c": 7.534}, "sites": [["Pt", "1a", 0, 0, 0], ["Pt", "4i", 0, 0.5, 0.2654], ["In", "1c", 0.5, 0.5, 0], ["Sb", "1b", 0, 0, 0.5]], "relaxed_in": "r²SCAN", "before_relaxation": {"source": "a calculated one from the Open Quantum Materials Database", "space_group": "P4/mmm", "cell": {"a": 4.067, "c": 7.575}, "sites": [["Pt", "1a", 0, 0, 0], ["Pt", "4i", 0, 0.5, 0.2662], ["In", "1c", 0.5, 0.5, 0], ["Sb", "1b", 0, 0, 0.5]]}}, "notes_on_the_results": {"notes": ["The relaxed crystal is itself among the listed phases, one built by analogy with a form of Pt₅InAs.", "No lower state came from starting with parallel spins.", "Its electrons could fill whole bands, but these overlap the next by at least 0.95 eV."]}, "run_times": {"relaxation_and_ground_state": ["The learned potential PET-MAD, first guess at the structure, which DFT may not use (7 atoms): 15 s on 4 vCPUs (AMD EPYC).", "Our DFT code, r²SCAN single point, 5 runs (7 atoms): from 7 s (294 k-points, light settings) to 16 s (720 k-points) on 4 vCPUs (AMD EPYC), summing to 59 s.", "Our DFT code, r²SCAN relaxation (7 atoms, 294 k-points, 4 steps): 14 s on 4 vCPUs (AMD EPYC).", "Our DFT code, r²SCAN relaxation (7 atoms, 720 k-points, 4 steps): 10 s on 16 vCPUs (AMD EPYC).", "Our DFT code, r²SCAN single point with band energies (7 atoms, 384 k-points, bands at 160 k-points): 20 s on 4 vCPUs (AMD EPYC).", "Our DFT code, r²SCAN single point with density of states (7 atoms, 144 k-points, 1,152-point k-mesh for the density of states): 15 s on 4 vCPUs (AMD EPYC).", "Our DFT code, r²SCAN+SOC single point with density of states (7 atoms, 144 k-points, 1,152-point k-mesh for the density of states): 18 s on 16 vCPUs (AMD EPYC).", "Together these used 16 vCPU-minutes."]}}